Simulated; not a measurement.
{"formula": "KTlPbSe2", "space_group": "C2/m", "property": "refractive index and optical absorption", "method": {"name": "r²SCAN+rVV10 by independent particles, moved to HSE06's gap, without excitons, local fields, phonons or spin–orbit coupling", "program": "dft", "known_error": "In our tests on 54 crystals with direct gaps over 1.2 eV, it missed the refractive index measured below the gap by 3% on average, while Abbe numbers were about a quarter too high, and absorption near the edge was often only half the measured."}, "notes": ["If p, d or f levels of Tl and Pb form a band edge, spin–orbit coupling mixes them, which can brighten a weak or forbidden transition, though not one that parity forbids, and can shrink the spread between polarisations.", "The onsets share the error of HSE06's gap. In our tests on 56 compounds of Tl, Pb or Bi, HSE06 without spin–orbit coupling missed the measured gap by 0.5 eV on average, and was usually too wide.", "Coordinates of k are in the reciprocal axes of the conventional cell.", "The remaining notes are on the crystal's structure and ground state.", "Without spin–orbit coupling, the gap in r²SCAN+rVV10 of a compound of Pb, Bi or Po can be far wider than the real one, as it is in PbTe and Bi₂Te₃.", "With spin–orbit coupling a gap in r²SCAN+rVV10 is usually too narrow, so it needn't be nearer the real one than the gap without."], "caution": "Some of these results are doubtful; see the notes after them.", "structure": {"cell": {"a": 16.142, "b": 5.348, "c": 8.829, "beta": 119.44}, "sites": [["K", "4i", 0.1228, 0, 0.298], ["Tl", "4i", 0.2534, 0, 0.7962], ["Pb", "4i", 0.4413, 0, 0.249], ["Se", "4i", 0.1196, 0, 0.9235], ["Se", "4i", 0.3581, 0, 0.4616]], "relaxed_in": "r²SCAN+rVV10", "starting_structure": "a calculated one from the Alexandria database"}, "values": {"refractive_index_at_long_wavelengths": 2.85, "electronic_permittivity": 8.12, "refractive_index_at_589_nm": 3.59, "refractive_index_at_589_nm_by_polarisation": {"at 20° from a": 2.94, "at 49° from c": 3.4, "along b": 4.3}, "birefringence_at_long_wavelengths": 0.438, "birefringence_at_589_nm": 1.362, "abbe_number": null, "onset_of_direct_absorption_at_1_per_μm_eV": 1.52, "onset_above_band_gap_eV": 0.21, "onset_of_direct_absorption_at_10_per_μm_eV": 2.25, "direct_absorption_at_589_nm_per_μm": 4.5, "efficiency_of_an_ideal_solar_cell_0.5_μm_thick_by_direct_absorption_percent": 26.1}, "ground_state": {"method": "r²SCAN+rVV10", "program": "dft", "energy_above_hull_meV_per_atom": 73, "magnetic_order": "none"}, "notes_on_the_results": {"notes": ["Every transition is moved up by 0.28 eV, which makes the least direct gap 1.40 eV, as in HSE06. The band gap in HSE06 is 1.31 eV, and without phonons nothing is absorbed between the two.", "The transition across r²SCAN+rVV10's least direct gap, at a point near k = (0, 0.5, 0.5), is weak: its Kane energy 2|p|²/m is 0.30 eV, as a mean over polarisations. The first transition at that point whose mean Kane energy is 1 eV or more lies 1.02 eV higher.", "Some polarisation reaches 1 per μm at 1.41 eV, and at 1.80 eV all of them do, a spread of 0.39 eV. The first polarisation lies at 9° from a and the last at 7° from c, 77° apart.", "Up to 8 eV, the mean ε₂, smoothed by 0.1 eV, has peaks of 9.2 at 2.9 eV and 11 at 4.7 eV.", "Light of 589 nm lies above the direct gap, so the index there is the real part of a complex one, which we haven't tested and which can change fast with the wavelength. The mean index rises by 0.0436 from 656 to 486 nm, for an Abbe number of 59.6, which doesn't count, since the crystal absorbs at or near those wavelengths.", "Sunlight (AM1.5G) offers 35.7 mA/cm² above the band gap of 1.31 eV, of which a film 500 nm thick on a mirror, with no reflection at its front, absorbs 28.3 by direct transitions. With only the radiative loss of a perfect absorber with that gap, a film's efficiency would be 26.1%.", "Spin–orbit coupling, which is left out, narrows the least direct gap by 0.15 eV, and may move the onsets by as much. A solar cell's efficiency could be far from this one."]}, "run_times": {"this_property": ["HSE06 single point with band energies (10 atoms, 45 k-points, bands at 7 k-points): 49 s on 16 vCPUs (Intel Xeon).", "r²SCAN+rVV10 single point with independent-particle optics (10 atoms, 48 k-points, 126 bands, k·p interpolation between the k-points): 1.9 min on 4 vCPUs (Intel Xeon).", "r²SCAN+rVV10 single point with independent-particle optics (10 atoms, 48 k-points, 1 k-point for the optics, 17 empty bands): 57 s on 4 vCPUs (Intel Xeon).", "Together these used 24 vCPU-minutes."]}}